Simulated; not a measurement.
{"formula": "SrPdIn2Si", "space_group": "I4mm", "property": "optical response and colour of a metal", "method": {"name": "r²SCAN", "program": "dft", "known_error": "In our tests on 21 metals, its reflectance near 633 nm missed the measured one by 4 percentage points in the median, but by 19 to 28 in copper, TiN and AuAl₂, and in an earlier test by 38 in VN."}, "notes": ["The spectrum is that of independent particles, without local fields or spin–orbit coupling. The free electrons' damping isn't calculated, but taken as 0.1 eV. The transitions between bands are smeared by 0.1 eV, and their lifetimes, which would smooth peaks and dips, are left out.", "A reflectance is a flat surface's at normal incidence, and the colour is that of its mirror reflection in daylight. They and ε are means over polarisations. The film is free-standing and has that mean ε, and the sunlight is AM1.5G. The sphere is far smaller than the wavelength, and a value for a range is a mean over photon energy.", "The lowest plasmon is taken as the first energy at which ε₁ rises through zero with an ε₂ under 2, or under 5 if that zero is sharp. The strongest peak of energy loss can lie far higher. Over 8 eV ε₁ often grazes zero, so the plasmon can be many eV wide, and another zero could have counted. Its energy hasn't been tested against measurement."], "values": {"unscreened_plasma_energy_of_free_electrons_eV": 5.16, "least_unscreened_plasma_energy_over_polarisations_eV": 5.01, "polarisation_of_plasmon_and_onset": "none, as they are those of the mean ε", "lowest_plasmon_eV": 12.34, "interband_onset_eV": null, "reflectance_percent": {"450 nm": 58, "550 nm": 59, "633 nm": 53, "650 nm": 52}, "permittivity_at_633_nm": {"ε1": 8.8, "ε2": 25}, "interband_ε2": {"0.5 eV": 19, "0.75 eV": 10, "1 eV": 8.0, "1.25 eV": 11, "1.5 eV": 16, "2 eV": 26, "3 eV": 13, "5 eV": 5.5}, "colour_CIELAB": {"L*": 81, "a*": -3, "b*": 0, "C*": 3}, "sunlight_absorbed_by_an_opaque_piece_percent": 44, "daylight_through_a_10_nm_film_percent": 17, "width_of_hyperbolic_range_eV": 0.0, "absorption_of_a_small_sphere_in_water_um2_per_um3": {"400 to 700 nm": 13, "700 to 1350 nm": 7.5}, "mean_interband_ε2_from_800_to_2500_nm": 12}, "structure": {"cell": {"a": 4.449, "c": 11.624}, "sites": [["Sr", "2a", 0, 0, 0], ["Pd", "2a", 0, 0, 0.3873], ["In", "4b", 0, 0.5, 0.249], ["Si", "2a", 0, 0, 0.5917]], "relaxed_in": "r²SCAN", "starting_structure": "a guess, made by putting other elements into a known structure and scaling its cell"}, "ground_state": {"method": "r²SCAN", "program": "dft", "energy_above_hull_meV_per_atom": 21, "magnetic_order": "none"}, "notes_on_the_results": {"notes": ["The free electrons' plasma energy is 5.16 eV (5.2 across c and 5.0 along c). The mean ε₁ first rises through zero at 1.14 eV, but with an ε₂ of 11 that is too damped to count as a plasmon. The lowest zero that is sharp, or has little loss, is the plasmon at 12.34 eV.", "Up to 8 eV, the mean ε₂ of the transitions between bands has a local peak of 27 at 2.1 eV. It is already over 1 at 0.3 eV, the lowest energy that is looked at, so no onset is given. A clear window, in which it stays under 1 just above the plasmon, is looked for only where the plasmon lies under 5 eV.", "At 633 nm, depending on the polarisation, it reflects 54% across c and 52% along c, a contrast of 2 points.", "Between 0.5 and 5 eV, a small sphere of it in water absorbs with its most prominent peak at 1.09 eV, where its cross-section for each volume is 11 μm² per μm³ and ε is −3.5 + 8.1i for the polarisation that absorbs most. By 5 eV that cross-section has risen further, to 97. The sphere's plasmon needs ε₁ near −3.5 and a small ε₂.", "From 2.16 eV to 2.52 eV, ε₁ is negative for one polarisation and positive for another. But to count as hyperbolic it has to be larger in size than ε₂ in both, and no such range is 0.05 eV wide. Within that stretch it comes nearest at 2.25 eV, where ε is −4.3 + 27i across c and 3.6 + 23i along c."]}, "run_times": {"this_property": ["r²SCAN single point with independent-particle optics (5 atoms, 512 k-points, 73 bands, k·p interpolation between the k-points): 56 s on 4 vCPUs (AMD EPYC)."]}}